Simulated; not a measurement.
{"formula": "Ac2RuO6", "space_group": "P2_1/c", "property": "band gap", "method": {"name": "HSE06, without phonons or spin–orbit coupling", "program": "dft", "known_error": "In our one test on a magnet of a 4d or 5d metal HSE06's gap was about 2 eV wider than the measured one, and in 44 magnetic insulators of 3d metals it missed by 0.7 eV on average."}, "notes": ["Spin–orbit coupling, which is left out, may change this gap.", "The remaining notes are on the crystal's structure and ground state.", "The magnetic orders were compared without spin–orbit coupling, which is strong on Ru, and can change which is lowest.", "r²SCAN can choose the wrong magnetic order, or give one to a crystal that really has none."], "caution": "Some of these results are doubtful; see the notes after them.", "structure": {"cell": {"a": 5.6, "b": 6.523, "c": 9.129, "beta": 122.42}, "sites": [["Ac", "4e", 0.2834, 0.0939, 0.746], ["Ru", "2a", 0, 0, 0], ["O", "4e", 0.1257, 0.0418, 0.2355], ["O", "4e", 0.1881, 0.7392, 0.0568], ["O", "4e", 0.3393, 0.1436, 0.0452]], "relaxed_in": "r²SCAN", "starting_structure": "a calculated one from the Alexandria database"}, "values": {"band_gap_eV": 1.18, "gap_type": "direct", "valence_top_at": "Γ", "conduction_bottom_at": "Γ", "least_direct_gap_eV": 1.18, "band_gap_with_spin_orbit_eV": null}, "ground_state": {"method": "r²SCAN", "program": "dft", "energy_above_hull_meV_per_atom": 17, "band_gap_eV": 0.06, "band_gap_with_spin_orbit_eV": 0.07, "magnetic_order": "ferromagnetic", "kind_of_order_is_decided_in_this_method": false}, "notes_on_the_results": {"notes": ["Both edges belong to the majority spin.", "HSE06 can hold up moments and open a false gap in a compound of a 4d or 5d metal that is really a metal, as many ruthenates and molybdates are.", "HSE06 with spin–orbit coupling isn't set up here for magnets. The change that the coupling makes in r²SCAN would leave a gap of 1.19 eV, but what it does to this partly filled shell there needn't hold in HSE06.", "The remaining notes are on the crystal's structure and ground state.", "The magnetic order is undecided, since the lowest states are too close to rank with confidence.", "The gap depends on the order: in r²SCAN and on the same k-points, another state, with opposed spins and no net moment, has a gap of 0.20 eV."]}, "run_times": {"this_property": ["HSE06 single point with band energies (18 atoms, 36 k-points, bands at 9 k-points, spin-polarised): 89 s on 32 vCPUs (AMD EPYC)."]}}